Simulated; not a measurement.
{"formula": "GaNbS2", "space_group": "P-6m2", "property": "optical response and colour of a metal", "method": {"name": "r²SCAN", "program": "dft", "known_error": "In our tests on 21 metals, its reflectance near 633 nm missed the measured one by 4 percentage points in the median, but by 19 to 28 in copper, TiN and AuAl₂, and in an earlier test by 38 in VN."}, "notes": ["The spectrum is that of independent particles, without local fields or spin–orbit coupling. The free electrons' damping isn't calculated, but taken as 0.1 eV. The transitions between bands are smeared by 0.1 eV, and their lifetimes, which would smooth peaks and dips, are left out.", "A reflectance is a flat surface's at normal incidence, and the colour is that of its mirror reflection in daylight. They and ε are means over polarisations. The film is free-standing and has that mean ε, and the sunlight is AM1.5G. The sphere is far smaller than the wavelength, and a value for a range is a mean over photon energy. The dip is the lowest clear local minimum from 390 to 750 nm, and its place is only rough.", "The lowest plasmon is taken as the first energy at which ε₁ rises through zero with an ε₂ under 2, or under 5 if that zero is sharp. The strongest peak of energy loss can lie far higher. Over 8 eV ε₁ often grazes zero, so the plasmon can be many eV wide, and another zero could have counted. Its energy hasn't been tested against measurement."], "structure": {"cell": {"a": 3.291, "c": 8.383}, "sites": [["Ga", "1a", 0, 0, 0], ["Nb", "1d", "1/3", "2/3", 0.5], ["S", "2g", 0, 0, 0.3128]], "relaxed_in": "r²SCAN", "starting_structure": "a guess, made by putting other elements into a known structure and scaling its cell"}, "values": {"unscreened_plasma_energy_of_free_electrons_eV": 2.94, "least_unscreened_plasma_energy_over_polarisations_eV": 2.71, "polarisation_of_plasmon_and_onset": "across c", "lowest_plasmon_eV": 20.1, "interband_onset_eV": null, "reflectance_percent": {"450 nm": 42, "550 nm": 41, "633 nm": 30, "650 nm": 31}, "permittivity_at_633_nm": {"ε1": 6.7, "ε2": 5.8}, "dip_in_reflectance": {"wavelength_nm": 640, "reflectance_percent": 30}, "interband_ε2": {"0.5 eV": 25, "0.75 eV": 35, "1 eV": 39, "1.25 eV": 15, "1.5 eV": 8.0, "2 eV": 5.7, "3 eV": 12, "5 eV": 12}, "colour_CIELAB": {"L*": 68, "a*": -6, "b*": -4, "C*": 7}, "sunlight_absorbed_by_an_opaque_piece_percent": 54, "daylight_through_a_10_nm_film_percent": 39, "width_of_hyperbolic_range_eV": 0.0, "absorption_of_a_small_sphere_in_water_um2_per_um3": {"400 to 700 nm": 13, "700 to 1350 nm": 8.8}, "mean_interband_ε2_from_800_to_2500_nm": 26}, "ground_state": {"method": "r²SCAN", "program": "dft", "energy_above_hull_meV_per_atom": 137, "magnetic_order": "none"}, "notes_on_the_results": {"notes": ["The free electrons' plasma energy is 2.94 eV (3.0 across c and 2.7 along c). The plasmon is given for light polarised across c, where the crystal conducts best. That polarisation's ε₁ first rises through zero at 0.43 eV, but with an ε₂ of 38 that is too damped to count as a plasmon. The lowest zero that is sharp, or has little loss, is the plasmon at 20.10 eV.", "Up to 8 eV, the mean ε₂ of the transitions between bands has local peaks of 38 at 0.9 eV, 12 at 3.0 eV, 13 at 4.8 eV and 12 at 5.9 eV. For light polarised across c, the ε₂ of the transitions between bands is already over 1 at 0.3 eV, the lowest energy that is looked at, so no onset is given. A clear window, in which it stays under 1 just above the plasmon, is looked for only where the plasmon lies under 5 eV.", "Between 0.5 and 5 eV, a small sphere of it in water absorbs with its most prominent peak at 3.72 eV, where its cross-section for each volume is 44 μm² per μm³ and ε is −0.63 + 5.8i for the polarisation that absorbs most. The sphere's plasmon needs ε₁ near −3.5 and a small ε₂.", "From 5.00 eV to 5.99 eV, ε₁ is negative for one polarisation and positive for another, and that is the widest of several such stretches. But to count as hyperbolic it has to be larger in size than ε₂ in both, and no such range is 0.05 eV wide. Within that stretch it comes nearest at 5.90 eV, where ε is −1.3 + 7.2i across c and 4.6 + 21i along c."]}, "run_times": {"this_property": ["r²SCAN single point with independent-particle optics (4 atoms, 1,014 k-points, 49 bands, k·p interpolation between the k-points): 19 s on 4 vCPUs (AMD EPYC)."]}}